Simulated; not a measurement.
{"formula": "CdMnCl6", "space_group": "R-3m", "property": "refractive index and optical absorption", "method": {"name": "r²SCAN+U+rVV10 by independent particles, moved to HSE06's gap, without excitons, local fields, phonons or spin–orbit coupling", "program": "dft", "known_error": "We have no test on magnets, and in our tests on 54 other crystals with direct gaps over 1.2 eV, it missed the refractive index measured below the gap by 3% on average."}, "notes": ["In a magnet one shift for all transitions is crude, and those within an ion's own shell, which colour many such crystals, are missing. Local fields would lower the index and the absorption most for light polarised perpendicular to its chains.", "The onsets share the error of HSE06's gap. In our tests on 44 magnetic insulators of 3d metals, HSE06 missed the measured gap, mostly an edge of absorption, by 0.7 eV on average, and was usually too wide.", "The remaining notes are on the crystal's structure and ground state.", "In our tests on five chlorides and bromides, the gap in r²SCAN with a U was up to 1.5 eV too narrow.", "r²SCAN+U+rVV10 can choose the wrong magnetic order, or give one to a crystal that really has none."], "caution": "Some of these results are doubtful; see the notes after them.", "values": {"refractive_index_at_long_wavelengths": 1.84, "electronic_permittivity": 3.38, "refractive_index_at_589_nm": 2.1, "refractive_index_at_589_nm_by_polarisation": {"across c": 2.12, "along c": 2.07}, "birefringence_at_long_wavelengths": 0.033, "birefringence_at_589_nm": 0.06, "abbe_number": null, "onset_of_direct_absorption_at_1_per_μm_eV": 2.31, "onset_above_band_gap_eV": 0.13, "onset_of_direct_absorption_at_10_per_μm_eV": 2.38, "direct_absorption_at_589_nm_per_μm": 0, "efficiency_of_an_ideal_solar_cell_0.5_μm_thick_by_direct_absorption_percent": 15.6}, "structure": {"cell": {"a": 12.267, "c": 6.386}, "sites": [["Cd", "3a", 0, 0, 0], ["Mn", "3b", 0, 0, 0.5], ["Cl", "18h", 0.0878, 0.9122, 0.2889]], "relaxed_in": "r²SCAN+U+rVV10 (U = 1.7 eV on Mn)", "starting_structure": "a calculated one from the Alexandria database"}, "ground_state": {"method": "r²SCAN+U+rVV10", "program": "dft", "energy_above_hull_meV_per_atom": 130, "magnetic_order": "antiferromagnetic"}, "notes_on_the_results": {"notes": ["Every transition is moved up by 0.90 eV, which makes the least direct gap 2.21 eV, as in HSE06. The band gap in HSE06 is 2.18 eV, and without phonons nothing is absorbed between the two.", "The transition across r²SCAN+U+rVV10's least direct gap is forbidden or nearly so: its Kane energy 2|p|²/m is under 0.01 eV. The first transition at that point whose mean Kane energy is 1 eV or more lies 2.47 eV higher.", "The polarisations' onsets lie close together: their spread, from where one reaches 1 per μm to where all do, is 0.03 eV.", "Up to 9 eV, the mean ε₂, smoothed by 0.1 eV, has 5 peaks, of which the lowest in energy and the most prominent are 2.3 at 2.5 eV, 2.4 at 2.9 eV, 6.6 at 4.8 eV and 3.7 at 6.9 eV.", "The mean index doesn't rise from 656 nm to 486, where it is 2.00 and 1.91, so it has no Abbe number.", "Sunlight (AM1.5G) offers 11.0 mA/cm² above the band gap of 2.18 eV, of which a film 500 nm thick on a mirror, with no reflection at its front, absorbs 9.1. With only the radiative loss of a perfect absorber with that gap, a film's efficiency would be 15.6%.", "The order of its spins splits polarisations that the given structure makes alike, so the spread of the onsets is unsure, and the birefringence may owe something to that order.", "The remaining notes are on the crystal's structure and ground state.", "Another structure of this formula, one built by analogy with a form of FeHfCl₆, in space group P-31c, lies 94 meV per atom below the crystal."]}, "run_times": {"this_property": ["HSE06 single point with band energies (16 atoms, 18 k-points, bands at 4 k-points, spin-polarised): 85 s on 16 vCPUs (Intel Xeon).", "r²SCAN+U+rVV10 single point with independent-particle optics (16 atoms, 108 k-points, 182 bands, k·p interpolation between the k-points, spin-polarised): 93 s on 16 vCPUs (AMD EPYC).", "r²SCAN+U+rVV10 single point with independent-particle optics (16 atoms, 108 k-points, 1 k-point for the optics, 37 empty bands, spin-polarised): 75 s on 16 vCPUs (Intel Xeon).", "Together these used 67 vCPU-minutes."]}}